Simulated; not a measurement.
{"formula": "Cu2MgSnS4", "space_group": "I-42m", "property": "band gap under pressure", "method": {"name": "r²SCAN, from cells of slightly less and more volume with the shape and atoms relaxed, at 0 K", "program": "dft", "known_error": "In our tests of r²SCAN on nine mostly stiff crystals without moments, the gap's dE/d ln V was on average 1.0 eV from the measured one and its dE/dP 7 meV per GPa, though a soft crystal's error per GPa can be many times that."}, "notes": ["The slopes leave out spin–orbit coupling, which can change them.", "The remaining notes are on the crystal's structure and ground state.", "r²SCAN puts Cu's and Ag's filled d levels too high, so such a compound's gap is typically 0.6 to 1.1 eV too narrow, and can close."], "values": {"gap_slope_with_pressure_meV_per_GPa": 45.6, "gap_slope_with_log_volume_eV": -3.26, "least_direct_gap_slope_with_log_volume_eV": -3.26, "hydrostatic_bulk_modulus_GPa": 71.4}, "structure": {"cell": {"a": 5.523, "c": 10.813}, "sites": [["Cu", "4d", 0, 0.5, 0.25], ["Mg", "2a", 0, 0, 0], ["Sn", "2b", 0, 0, 0.5], ["S", "8i", 0.2484, 0.2484, 0.3641]], "relaxed_in": "r²SCAN", "starting_structure": "a calculated one, made by putting other elements into a structure from the Materials Project or the Crystallography Open Database and relaxing it with the learned potential PET-OMat"}, "ground_state": {"method": "r²SCAN", "program": "dft", "energy_above_hull_meV_per_atom": 19, "band_gap_eV": 0.62, "band_gap_with_spin_orbit_eV": 0.59, "magnetic_order": "none"}, "notes_on_the_results": {"notes": ["With 2% less and more volume (steps of 0.02 in ln V), and the shape and atoms relaxed, the pressure changes by +1.49 and −1.36 GPa, which is a bulk modulus of 71.4 GPa. Each 1% of volume changes a by 0.32% and c by 0.36%.", "The r²SCAN gap changes by +66 meV when squeezed and by −64 meV when stretched, so dE/d ln V is −3.26 eV and dE/dP is 45.6 meV per GPa.", "The gap stays direct, so the least direct gap has nearly the same slope."]}, "run_times": {"this_property": ["r²SCAN relaxation in a fixed cell, 5 runs (8 atoms, 245 k-points): from 13 s (1 step) to 25 s (3 steps) on 4 vCPUs (AMD EPYC), summing to 95 s.", "r²SCAN single point with band energies, 3 runs (8 atoms, 147 k-points, bands at 40 k-points): 12 to 13 s each on 4 vCPUs (AMD EPYC), summing to 38 s.", "Together these used 8.9 vCPU-minutes."]}}